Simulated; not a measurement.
{"formula": "Zr3Pd4Ga4", "space_group": "Immm", "property": "Bader charges", "method": {"name": "r²SCAN, with Bader's analysis of the density", "program": "our DFT code", "known_error": "In our tests on over 100 crystals, our DFT code's and VASP's mean charges of an element differed by 0.01 e in the median, and by about 0.3 e at most, in perchlorates, where our DFT code's match a calculation with all the electrons."}, "notes": ["Sites are numbered by element in the order of the structure's list, and are given only where an element's atoms differ by 0.05 e or more.", "A Bader charge is not an oxidation state: in a salt it's usually smaller, and in an alloy it also counts how the atoms share the space.", "Our own script averages the atoms' charges, and gives any maximum of the density on a bond between two like atoms of a non-metal or metalloid to those atoms.", "Electrons between the atoms, as in an electride, count as an atom's unless the density has a maximum there."], "structure": {"cell": {"a": 3.107, "b": 4.371, "c": 27.48}, "sites": [["Zr", "2a", 0, 0, 0], ["Zr", "4j", 0.5, 0, 0.3618], ["Pd", "4i", 0, 0, 0.4517], ["Pd", "4j", 0.5, 0, 0.1875], ["Ga", "4i", 0, 0, 0.2644], ["Ga", "4j", 0.5, 0, 0.0946]], "relaxed_in": "r²SCAN", "starting_structure": "a calculated one from the Alexandria database"}, "values": {"mean_charges_e": {"Zr": 1.52, "Pd": -1.07, "Ga": -0.08}, "charges_of_unlike_sites_e": {"Zr1": 1.56, "Zr2": 1.5, "Ga1": 0.21, "Ga2": -0.36}, "mean_basin_volumes_Å3": {"Zr": 14.7, "Pd": 20.0, "Ga": 15.7}}, "ground_state": {"method": "r²SCAN", "program": "our DFT code", "energy_above_hull_meV_per_atom": 104, "magnetic_order": "none"}, "run_times": {"this_property": ["Our DFT code, r²SCAN single point with Bader charges (11 atoms, 480 k-points): 67 s on 4 vCPUs (Intel Xeon)."]}}